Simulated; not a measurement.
{"formula": "Ba2AuIn", "space_group": "P4/mmm", "property": "electric field gradients and quadrupole couplings", "method": {"name": "r²SCAN", "program": "dft", "known_error": "These runs use's own PAW data, which differ from the ground state's."}, "notes": ["The gradients are for atoms at rest. Vzz is the tensor's principal value of largest size. A coupling is the size of eQVzz/h, for the isotope's tabulated quadrupole moment Q (Stone, IAEA, INDC(NDS)-0833, 2021).", "Spin–orbit coupling is left out, which can move the gradients at and beside Au and In. In our tests it moved some heavy elements' by next to nothing, and Bi's in Bi₂Se₃ by over half."], "caution": "Some of these results are doubtful; see the notes after them.", "values": {"sites": {"Ba": {"Vzz_1e21_V_per_m2": -3.7, "asymmetry": 0.27, "isotope": "137Ba", "quadrupole_coupling_size_MHz": 21.1, "highest_NQR_line_MHz": 10.7}, "Au": {"Vzz_1e21_V_per_m2": 7.83, "asymmetry": 0.0, "Vzz_axis": "along c", "isotope": "197Au", "quadrupole_coupling_size_MHz": 104, "highest_NQR_line_MHz": 51.8}, "In": {"Vzz_1e21_V_per_m2": 5.98, "asymmetry": 0.0, "isotope": "115In", "quadrupole_coupling_size_MHz": 112, "highest_NQR_line_MHz": 18.6}}}, "structure": {"cell": {"a": 5.942, "c": 4.007}, "sites": [["Ba", "2e", 0, 0.5, 0.5], ["Au", "1a", 0, 0, 0], ["In", "1c", 0.5, 0.5, 0]], "relaxed_in": "r²SCAN", "starting_structure": "a calculated one from the Alexandria database"}, "ground_state": {"method": "r²SCAN", "program": "dft", "energy_above_hull_meV_per_atom": 86, "magnetic_order": "none"}, "notes_on_the_results": {"notes": ["By Löwdin's projections in the DFT code, Au's d orbitals hold 9.76 electrons, and dxy + dx²−y² − (dxz + dyz)/2 − dz² is 0.00, with z along the axis of Vzz. These counts move charge from anions to cations, so they compare only between sites with like neighbours, and to about 0.03 electron. A positive imbalance makes Vzz more positive, but uneven p orbitals, which aren't counted, often outweigh it.", "The gradient at Au is less sure than the known error says. Those of linear gold(I) were 11 to 38% too small, and those of square-planar gold(III) up to 1.9 mm/s off, most of all where the measured one is near zero.", "At Ba and In, a coarser mesh of k-points may change the gradient by up to a quarter, or by 0.04 × 10²¹ V/m² where it is small."]}, "run_times": {"this_property": ["r²SCAN single point with electric field gradients (4 atoms, 7,056 k-points): 37 s on 4 vCPUs (Intel Xeon).", "r²SCAN single point with electric field gradients on a coarser k-mesh as a check (4 atoms, 2,816 k-points): 20 s on 4 vCPUs (Intel Xeon).", "r²SCAN single point (4 atoms, 1,408 k-points): 28 s on 4 vCPUs (Intel Xeon).", "Together these used 5.7 vCPU-minutes."]}}